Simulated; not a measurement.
{"material": "amorphous SiO₂/largely crystalline HfO₂ with an oxide layer of 50% Ta and 50% Tl", "family": "dipole layers between amorphous silica and largely crystalline hafnia", "design": {"dopant": "Tl", "codopant": "Ta", "share": 50}, "added_cations_1e14_per_cm2": {"Ta": 3.63, "Tl": 3.63}, "method": "Learned potentials made this structure. NEP89 quenched the two films, and PET-MAD relaxed them, and then, with every mass set to 25 u, melted the middle of the stack at 5000 K, held it at 3200 K for 4.5 ps, cooled it to 1400 K in 9 ps and then to 100 K, and relaxed it. r²SCAN at 500 eV (PAW, Γ point, dipole correction) then relaxed it for up to 12 steps, towards 0.12 eV/Å. Atoms tagged 0 stayed where the potentials put them, and those tagged 2 moved as one body. The undoped stacks' and crystalline oxides' values were calculated beforehand in the DFT code, with the same PAW files. A threshold shift is the vacuum step of a blank, which is the same stack with a layer of HfO₂, less this stack's.", "check_against_measurements": "This method missed its check: for six elements, differences between mean shifts were 0.32 V off, where 0.25 was allowed and predicting no change gives 0.44. That supports a large change's direction, and not its size. The other quantities are unchecked. No measured shift was compared for Tl.", "limits": "There is no silicon channel, gate metal or fixed charge, and the layer was put at the interface by hand. The potentials have no explicit long-range electrostatics. PET-MAD's energies favour large dipoles more than r²SCAN's do, so it probably exaggerates differences between layers. The slab's free faces can set its gap. The melt's height is fixed by an assumed volume for each oxide, which the added thickness mostly repeats.", "note": "This is one small glass. Its step scatters from glass to glass by 0.6 to 1.2 V, depending on the layer, so only the mean of many is a prediction. A state's shares are as the DFT code divides it among the atoms, and another division would give other shares.", "zero_of_the_shifts": "The blank only adds HfO₂ to HfO₂, which should shift nothing, yet its vacuum step lies 0.26 ± 0.05 V from that of the stack with no layer, for an unknown cause. So the zero of these shifts is unsure by about that much, and those from the blank were mostly more negative than the measured ones.", "threshold_shift_of_all_cells_V": {"mean": -0.627, "standard_error": 0.073, "cells": 128, "mean_from_the_stack_with_no_layer": -0.362}, "r2SCAN": {"vacuum_step_hafnia_less_silica_eV": -1.212, "slab_gap_eV": 3.529, "highest_filled_state_shares": {"O": 0.6, "Si": 0.02, "Hf": 0.02, "Ta": 0.01, "Tl": 0.35}, "lowest_empty_state_shares": {"O": 0.33, "Si": 0.02, "Hf": 0.03, "Ta": 0.08, "Tl": 0.55}, "threshold_shift_V": -0.414, "largest_force_left_eV_per_angstrom": 0.117, "dopants": {"Ta": {"effective_coordination_number": 4.72, "oxygen_bond_angstrom": 1.911, "share_of_its_oxygens_on_Si": 0.41, "share_of_its_oxygens_on_Hf": 0.35}, "Tl": {"effective_coordination_number": 3.27, "oxygen_bond_angstrom": 2.59, "share_of_its_oxygens_on_Si": 0.4, "share_of_its_oxygens_on_Hf": 0.4}}, "Si_O_Si_bridges": 44, "oxygens_on_one_Si": 8, "O_O_bonds": 0}, "structure_from_the_learned_potentials": {"cell_angstrom": [10.5, 10.5, 30.0], "elements": "O Si O O O O O O O O O O O Si Si Si O O Si Si O O O O Si Si O Si Si O Si O Si O O O O Si O Si Si O O O Si O O O O O Si O O O O O O O Si O Si O Si O O Si Si Si Si O O O O Hf O O O Hf O O O Hf O O Hf O O Hf Hf O O Hf O O O O Hf O O O O Hf Hf O Hf O Hf Hf O Hf O O O Hf O O Hf O O Hf O O O Hf Hf O Hf O O O O Hf Hf O O Hf O O O O O Hf O O O Ta Ta Tl Tl O O Ta O Ta O Tl O O Tl O O O O O", "tags": "10011000111011110011001000001110011011000111110101101001111000011100110012112122211122112221111112212122222121121222112122112111221221122111222111111111111111111111", "positions_angstrom": [[8.249, 8.081, 12.692], [8.002, 7.991, 6.329], [7.133, 3.147, 7.7], [7.811, 6.561, 9.773], [2.329, 5.72, 11.276], [8.863, 3.274, 5.792], [6.727, 7.056, 5.943], [1.797, 2.548, 8.779], [0.109, 7.165, 11.836], [6.056, 3.069, 14.25], [3.23, 7.911, 10.143], [3.029, 1.208, 6.865], [10.289, 9.798, 12.408], [5.872, 1.5, 13.862], [10.212, 3.375, 12.043], [3.691, 4.738, 15.226], [7.755, 9.486, 5.668], [6.931, 1.698, 5.444], [5.863, 4.388, 13.276], [3.688, 10.263, 12.512], [6.109, 5.636, 8.076], [7.339, 0.576, 7.804], [0.128, 3.46, 10.488], [2.779, 5.827, 8.681], [5.842, 5.8, 6.488], [6.678, 1.872, 8.571], [9.803, 2.257, 8.248], [6.895, 0.259, 6.245], [4.428, 8.952, 9.81], [1.866, 6.737, 13.68], [1.178, 6.074, 12.382], [10.271, 7.116, 8.46], [10.006, 3.238, 6.93], [2.216, 0.282, 12.091], [6.03, 3.667, 11.809], [5.298, 10.439, 6.247], [4.926, 5.888, 10.336], [7.204, 2.549, 11.618], [10.113, 4.796, 7.376], [2.876, 5.554, 7.081], [8.895, 7.682, 9.119], [7.165, 2.012, 10.098], [8.596, 3.257, 12.075], [4.514, 9.892, 11.147], [9.575, 8.418, 11.848], [0.274, 1.96, 12.682], [8.03, 8.326, 7.914], [4.43, 4.966, 13.751], [1.516, 6.285, 6.496], [6.083, 0.764, 15.3], [0.654, 0.571, 11.879], [4.183, 9.732, 8.413], [6.957, 1.292, 12.65], [0.881, 2.665, 6.28], [4.234, 6.1, 6.358], [9.242, 8.722, 10.288], [3.496, 9.056, 13.588], [4.444, 0.992, 13.276], [3.326, 6.286, 10.132], [3.01, 3.944, 6.888], [10.464, 6.344, 7.037], [6.355, 4.455, 5.673], [4.367, 0.51, 7.451], [0.327, 4.698, 12.754], [0.346, 0.857, 10.302], [6.192, 6.523, 9.452], [2.219, 2.569, 7.199], [7.271, 3.165, 6.088], [0.375, 2.244, 9.46], [5.778, 8.106, 9.5], [9.401, 7.14, 6.03], [5.075, 1.674, 8.353], [7.259, 9.988, 20.142], [9.177, 10.076, 24.129], [5.149, 10.385, 18.074], [0.452, 9.841, 20.841], [5.676, 8.613, 22.735], [8.966, 5.964, 20.423], [2.177, 0.836, 22.549], [2.178, 3.361, 22.737], [7.427, 0.87, 24.504], [7.64, 8.336, 18.903], [7.452, 7.334, 20.884], [0.329, 2.87, 16.983], [7.426, 7.494, 23.025], [3.925, 6.12, 24.496], [6.216, 8.646, 14.697], [3.835, 3.413, 19.416], [2.177, 10.078, 24.13], [3.928, 8.928, 24.556], [9.175, 0.83, 22.546], [5.638, 0.726, 20.293], [7.475, 1.872, 20.923], [6.998, 5.533, 13.378], [1.96, 9.874, 18.762], [7.243, 4.71, 20.675], [7.669, 3.221, 19.374], [3.927, 0.87, 24.5], [2.177, 8.611, 22.738], [3.885, 1.991, 20.922], [5.678, 6.087, 22.543], [2.369, 6.045, 20.459], [3.927, 2.245, 23.029], [9.177, 3.356, 22.74], [5.677, 4.83, 24.125], [7.424, 3.68, 24.555], [3.925, 7.497, 23.027], [0.494, 2.993, 18.884], [7.426, 8.928, 24.552], [3.794, 8.794, 18.755], [2.365, 2.009, 18.884], [0.428, 3.677, 24.555], [9.123, 1.852, 18.918], [5.678, 10.079, 24.129], [9.178, 8.607, 22.737], [0.424, 6.118, 24.505], [9.162, 0.486, 20.392], [3.93, 7.298, 20.882], [9.18, 6.08, 22.544], [2.166, 0.625, 20.407], [2.171, 6.085, 22.546], [3.927, 3.68, 24.555], [9.541, 4.318, 19.493], [0.504, 8.511, 19.344], [0.426, 7.491, 23.03], [7.19, 6.17, 18.584], [5.668, 6.154, 20.327], [3.969, 10.012, 20.399], [0.427, 8.927, 24.556], [7.426, 6.121, 24.496], [3.979, 4.751, 20.875], [2.176, 4.829, 24.128], [7.426, 2.243, 23.03], [0.46, 6.963, 20.87], [4.042, 8.727, 16.472], [0.427, 2.242, 23.029], [5.677, 3.362, 22.734], [8.936, 7.308, 15.196], [9.416, 7.223, 18.908], [0.455, 1.918, 20.786], [5.679, 0.836, 22.548], [9.177, 4.828, 24.129], [0.425, 0.868, 24.5], [9.382, 9.652, 18.827], [4.754, 4.159, 16.326], [5.729, 9.694, 16.318], [6.215, 5.134, 17.195], [8.848, 2.445, 15.642], [9.695, 9.6, 15.593], [6.493, 6.29, 15.819], [7.294, 9.068, 17.07], [2.792, 7.879, 14.97], [3.355, 6.252, 15.793], [7.412, 7.23, 14.26], [7.433, 3.729, 17.37], [2.16, 1.632, 15.866], [5.56, 7.898, 19.063], [1.93, 4.482, 19.256], [0.497, 5.331, 16.043], [5.693, 2.439, 19.142], [2.24, 7.361, 18.887], [4.893, 5.117, 18.67], [1.357, 8.494, 15.809], [2.371, 3.877, 15.134]]}, "structure_after_r2SCAN": {"cell_angstrom": [10.5, 10.5, 30.0], "elements": "O Si O O O O O O O O O O O Si Si Si O O Si Si O O O O Si Si O Si Si O Si O Si O O O O Si O Si Si O O O Si O O O O O Si O O O O O O O Si O Si O Si O O Si Si Si Si O O O O Hf O O O Hf O O O Hf O O Hf O O Hf Hf O O Hf O O O O Hf O O O O Hf Hf O Hf O Hf Hf O Hf O O O Hf O O Hf O O Hf O O O Hf Hf O Hf O O O O Hf Hf O O Hf O O O O O Hf O O O Ta Ta Tl Tl O O Ta O Ta O Tl O O Tl O O O O O", "tags": "10011000111011110011001000001110011011000111110101101001111000011100110012112122211122112221111112212122222121121222112122112111221221122111222111111111111111111111", "positions_angstrom": [[8.313, 8.118, 12.635], [8.002, 7.991, 6.329], [7.133, 3.147, 7.7], [7.82, 6.566, 9.778], [2.349, 5.714, 11.26], [8.863, 3.274, 5.792], [6.727, 7.056, 5.943], [1.797, 2.548, 8.779], [0.179, 7.228, 11.781], [6.232, 3.068, 14.157], [3.252, 7.913, 10.145], [3.029, 1.208, 6.865], [10.354, 9.841, 12.383], [5.998, 1.49, 13.814], [10.248, 3.421, 12.017], [3.774, 4.701, 15.068], [7.755, 9.486, 5.668], [6.931, 1.698, 5.444], [5.972, 4.363, 13.147], [3.745, 10.317, 12.498], [6.109, 5.636, 8.076], [7.339, 0.576, 7.804], [0.148, 3.502, 10.461], [2.779, 5.827, 8.681], [5.842, 5.8, 6.488], [6.678, 1.872, 8.571], [9.803, 2.257, 8.248], [6.895, 0.259, 6.245], [4.444, 8.957, 9.807], [1.915, 6.765, 13.639], [1.205, 6.112, 12.349], [10.271, 7.116, 8.46], [10.006, 3.238, 6.93], [2.281, 0.367, 12.085], [6.075, 3.586, 11.707], [5.298, 10.439, 6.247], [4.942, 5.886, 10.336], [7.279, 2.498, 11.573], [10.113, 4.796, 7.376], [2.876, 5.554, 7.081], [8.895, 7.682, 9.119], [7.246, 1.955, 10.064], [8.639, 3.249, 12.043], [4.546, 9.907, 11.133], [9.639, 8.474, 11.801], [0.342, 2.021, 12.664], [8.03, 8.326, 7.914], [4.531, 4.916, 13.606], [1.516, 6.285, 6.496], [6.221, 0.709, 15.226], [0.712, 0.624, 11.872], [4.183, 9.732, 8.413], [7.062, 1.233, 12.598], [0.881, 2.665, 6.28], [4.234, 6.1, 6.358], [9.266, 8.758, 10.249], [3.535, 9.122, 13.581], [4.546, 1.037, 13.235], [3.347, 6.286, 10.124], [3.01, 3.944, 6.888], [10.464, 6.344, 7.037], [6.355, 4.455, 5.673], [4.367, 0.51, 7.451], [0.318, 4.762, 12.728], [0.369, 0.889, 10.304], [6.202, 6.525, 9.45], [2.219, 2.569, 7.199], [7.271, 3.165, 6.088], [0.375, 2.267, 9.455], [5.79, 8.107, 9.495], [9.401, 7.14, 6.03], [5.075, 1.674, 8.353], [7.473, 9.705, 19.956], [9.376, 9.763, 23.918], [5.359, 10.206, 18.024], [0.632, 9.551, 20.63], [5.876, 8.299, 22.524], [9.18, 5.686, 20.218], [2.376, 0.522, 22.338], [2.376, 3.047, 22.526], [7.626, 0.556, 24.293], [7.827, 8.071, 18.693], [7.656, 7.041, 20.662], [0.506, 2.708, 16.778], [7.625, 7.18, 22.814], [4.124, 5.807, 24.285], [6.274, 8.528, 14.616], [4.025, 3.14, 19.221], [2.376, 9.764, 23.919], [4.127, 8.615, 24.345], [9.374, 0.516, 22.335], [5.827, 0.445, 20.069], [7.687, 1.594, 20.701], [7.084, 5.534, 13.134], [2.17, 9.606, 18.591], [7.44, 4.446, 20.42], [7.865, 2.938, 19.152], [4.126, 0.557, 24.289], [2.376, 8.297, 22.527], [4.07, 1.706, 20.707], [5.876, 5.773, 22.332], [2.561, 5.76, 20.253], [4.126, 1.932, 22.818], [9.376, 3.042, 22.529], [5.876, 4.516, 23.914], [7.623, 3.366, 24.344], [4.124, 7.183, 22.816], [0.687, 2.725, 18.679], [7.625, 8.614, 24.341], [3.978, 8.515, 18.631], [2.55, 1.744, 18.674], [0.627, 3.364, 24.344], [9.328, 1.574, 18.69], [5.877, 9.765, 23.918], [9.377, 8.294, 22.526], [0.623, 5.805, 24.294], [9.354, 0.208, 20.175], [4.126, 7.016, 20.666], [9.379, 5.766, 22.333], [2.36, 0.352, 20.206], [2.37, 5.771, 22.335], [4.126, 3.366, 24.344], [9.734, 4.045, 19.283], [0.7, 8.239, 19.126], [0.625, 7.177, 22.819], [7.354, 5.935, 18.316], [5.867, 5.879, 20.121], [4.154, 9.73, 20.259], [0.626, 8.613, 24.346], [7.625, 5.808, 24.285], [4.169, 4.466, 20.677], [2.375, 4.515, 23.917], [7.625, 1.929, 22.819], [0.658, 6.679, 20.658], [4.184, 8.651, 16.395], [0.626, 1.928, 22.818], [5.876, 3.049, 22.524], [9.036, 7.224, 15.083], [9.603, 6.946, 18.704], [0.642, 1.633, 20.58], [5.878, 0.523, 22.337], [9.376, 4.514, 23.918], [0.624, 0.554, 24.29], [9.588, 9.385, 18.591], [4.78, 4.013, 16.157], [5.874, 9.606, 16.217], [6.36, 4.882, 16.989], [9.076, 2.347, 15.375], [9.828, 9.542, 15.606], [6.638, 6.046, 15.608], [7.453, 8.958, 16.92], [2.885, 7.859, 14.927], [3.523, 6.219, 15.656], [7.516, 7.157, 14.146], [7.56, 3.461, 17.157], [2.352, 1.64, 15.588], [5.762, 7.654, 18.876], [2.108, 4.212, 19.065], [0.59, 5.293, 16.036], [5.884, 2.202, 18.961], [2.44, 7.085, 18.692], [5.073, 4.869, 18.483], [1.47, 8.369, 15.874], [2.414, 3.909, 14.924]]}, "run_times": ["melt and quench of 2 cells with the learned potential PET-MAD, 64 runs (164 atoms): 2,117 to 5,622 s each on 4 vCPUs (AMD EPYC, Intel Xeon).", "r²SCAN relaxation, 128 runs (164 atoms): 115 to 777 s each on 16 vCPUs (AMD EPYC, Intel Xeon).", "HSE06 single point, 4 runs (164 atoms): 643 to 810 s each on 16 vCPUs (AMD EPYC)."]}